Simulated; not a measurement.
{"material": "amorphous Si₈₆Zr₁₄ oxynitride with 66% N", "nominal_atomic_percent": {"N": 39.64, "O": 20.42, "Si": 34.35, "Zr": 5.59}, "how_its_cells_were_made": "The learned potential PET-MAD-S 1.6 cooled 6 melts of about 99 atoms (starting temperature 3800 to 4300 K) at 83 to 94 K/ps, with its pressure corrected to DFT's, to 45% of their starting temperature, and then to 300 K in a few ps. VASP, in r²SCAN+rVV10 without spin, then relaxed each glass's atoms and volume at 0 K. Springs kept the hot anions from pairing. So fast a quench leaves more disorder than a real glass has, and the composition may really crystallise or unmix.", "cells": 6, "density": {"method": "The volume that VASP's r²SCAN+rVV10 gave after the learned potential's quench.", "known_error": "It was 4% from the measured density (root mean square) in 45 oxide glasses and dense films.", "g_per_cm3": 3.32}, "thermal_conductivity": {"method": "Calculated by the harmonic theory of Allen and Feldman, in r²SCAN+rVV10 without spin, by our plane-wave PAW DFT code. That relaxed each cell's atoms again at its volume, to 0.003 eV/Å, and found its force constants by perturbation theory, at 500 eV and Γ. They were interpolated to 4×4×4 wavevectors, with the long-ranged forces of the Born charges. A mode's diffusivity sums its couplings to the others by the heat flux, and we gave that sum's delta function a Gaussian's standard deviation of 1.7 meV, which is four spacings of the lower half of the modes. The modes have Bose–Einstein statistics, and the structure is frozen at every temperature. Anharmonicity, the long free paths of sound waves, any electrons' heat and a film's interfaces are left out.", "known_error": "It usually reads low, and it failed its check on films. For about 55 bulk oxide glasses at room temperature, it gave a median 0.8 of the measured value, and 0.65 to 1.1 for eight in ten. About a quarter of those were measured as diffusivities, which we multiplied by our own heat capacities. For 19 oxide and nitride films the median was 0.8 too, but that range was 0.5 to 1.6, and it predicted the changes between one laboratory's films no better than assuming none. In–Zn and In–Ga–Zn oxides read 0.45 to 0.75, and no oxide of Hf or Zr could be checked. Other temperatures are nearly unchecked, and the cold values can be much lower still, as Si₃N₄'s was at 100 K.", "numerical_tests": "In tests on three to fourteen oxide cells each, other k-points, a higher cutoff or HSE06 moved the value at 300 K by under 2%. Twice the atoms moved Al₂O₃'s by 2%, and SiO₂'s by −1 ± 8%. VASP's force constants, with our own sum, agreed within 3% in two cells.", "cautions": ["Some of these results are doubtful; see the notes after them."], "at_300_k_w_per_m_k": 1.07, "its_standard_error_over_the_cells": 0.03, "by_cell_at_300_k_w_per_m_k": {"1": 1.15, "2": 1.07, "3": 1.03, "4": 0.972, "5": 1.1, "6": 1.09}, "thermal_diffusivity_at_300_k_mm2_per_s": 0.52, "by_temperature_w_per_m_k": {"100 K": 0.415, "150 K": 0.648, "200 K": 0.829, "250 K": 0.966, "300 K": 1.07, "400 K": 1.21, "500 K": 1.3, "600 K": 1.36}, "notes_on_the_results": {"cautions": ["In cells 1, 4 and 5, halving or doubling the Gaussian changes the value at 100 K by 10 to 14%."]}}, "minimum_thermal_conductivity": {"method": "Cahill and Pohl's formula, for comparison, with the speeds of sound from Voigt's averages of VASP's r²SCAN+rVV10 elastic constants. For those a learned potential proposed how the ions follow a strain.", "known_error": "For about 75 oxides and nitrides, the value at 300 K was a median 1.0 times the measured one, and 0.7 to 1.6 for eight in ten. Such cells' Young's moduli average about a fifth under the measured ones, so the speeds are probably a tenth low.", "longitudinal_and_transverse_speeds_km_per_s": [8.37, 4.7], "at_300_k_w_per_m_k": 1.4, "at_high_temperature_w_per_m_k": 1.9}, "thermodynamics": {"method": "Our harmonic sums over the same r²SCAN+rVV10 modes of our DFT code, at constant volume.", "known_error": "They weren't checked against measurements. They leave out anharmonicity, expansion, the glass transition and the configurational entropy.", "heat_capacity_j_per_g_k": {"100 K": 0.174, "150 K": 0.307, "200 K": 0.428, "250 K": 0.532, "300 K": 0.619, "400 K": 0.749, "500 K": 0.834, "600 K": 0.891}, "vibrational_entropy_at_300_k_j_per_k_and_mole_of_atoms": 11.8, "zero_point_energy_mev_per_atom": 104.0}, "vibrations": {"method": "Our sums over the same harmonic r²SCAN+rVV10 modes and Allen–Feldman diffusivities of our DFT code, with the cells pooled. A participation ratio is 1 where all atoms share a mode's energy equally.", "known_error": "They weren't checked against measurements. In four cells of various glasses, VASP's wavenumbers agreed within about 5 cm⁻¹ (root mean square). So small a cell describes the lowest band poorly, and overstates a localised mode's participation ratio.", "columns": ["per cent of the modes", "their mean diffusivity in mm²/s", "per cent of the conductivity at 300 K", "their mean participation ratio at Γ", "per cent of the infrared intensity at Γ, by the Born charges of every cell"], "by_wavenumber_per_cm": {"0 to 100": [2.1, 1.344, 9.4, 0.14, 0.2], "100 to 200": [9.7, 0.701, 21.4, 0.31, 1.0], "200 to 300": [12.2, 0.6, 21.4, 0.46, 2.0], "300 to 400": [13.1, 0.55, 18.9, 0.48, 3.4], "400 to 500": [11.9, 0.451, 12.2, 0.46, 7.8], "500 to 600": [8.8, 0.382, 6.4, 0.4, 8.5], "600 to 700": [8.2, 0.308, 4.0, 0.34, 8.0], "700 to 800": [8.1, 0.222, 2.2, 0.3, 13.7], "800 to 900": [7.8, 0.216, 1.6, 0.22, 20.6], "900 to 1000": [7.6, 0.232, 1.3, 0.2, 19.3], "1000 to 1100": [6.5, 0.255, 0.9, 0.18, 10.6], "1100 to 1200": [3.4, 0.199, 0.3, 0.09, 4.1], "1200 to 1300": [0.5, 0.088, 0.0, 0.03, 0.8], "1300 to 1400": [0.1, 0.009, 0.0, 0.02, 0.1]}}, "dielectric_response": {"method": "Perturbation theory in r²SCAN+rVV10 by our DFT code, on a shifted 2×2×2 mesh, with the ions' part from the harmonic modes at Γ. One soft mode can dominate that part in a cell, so these are medians over every cell.", "known_error": "These weren't themselves checked against measurements. In 356 oxide cells both constants were a median 2% above those of a method in VASP, whose static constant erred by about 25% against measured oxides. That one was 1.6 to 1.8 times too high for five of nine films with much La or Zr, and only 0.4 to 0.6 of the four highest measured constants, those of Nb₂O₅, SrTa₂O₆, LaLuO₃ and a bismuth borate.", "electronic_dielectric_constant": 3.96, "static_dielectric_constant": 9.25, "mean_born_charges_e": {"N": -2.46, "O": -2.07, "Si": 3.34, "Zr": 4.51}}, "run_times": ["r²SCAN+rVV10 relaxation, perturbation theory with a field and Allen–Feldman sums in our DFT code, 6 runs (98 to 100 atoms): 352 to 438 s each on 16 vCPUs (AMD EPYC)."]}